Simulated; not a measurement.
{"formula": "C5H5Br5", "space_group": "P2_1/c", "property": "orbital make-up of the electronic states", "method": {"name": "r²SCAN+rVV10, with Löwdin's projections of the states", "program": "our DFT code", "known_error": "In our tests on 61 crystals, our DFT code and VASP agreed within 0.05 eV on a centre and 1 point on a share nine times in ten, but another choice of orbitals often changes a share by 10 to 60% of itself, and typically moves a centre by 0.1 eV, or by 0.3 for an early metal's d and 0.7 for a metal's p."}, "notes": ["Our DFT code projects the states on free atoms' orbitals, made orthogonal by Löwdin's method, and our own script averages over energy, so counts and shares are approximate.", "A shell's centre is the mean energy of the middle 80% of its filled states, over all its element's atoms, and its marks are the means around their 10% and 90% points. Its count includes its share of the bonds, so a formally empty shell has one too.", "Energies are from the valence-band top, and states are counted down to −12 eV, or −17 for C 2p and Br 4p. A shell may have gaps between its marks, so its centre is a mean and needn't be a level. Weight in a distant band can pull a mark far out, and the centre too.", "The shares of the highest filled and the lowest empty state are means over any states that are degenerate with them. Those within 0.3 eV can differ, since a flatter band nearby can outweigh that state.", "The rest of the states lies in shells that aren't named, such as most elements' outer s, or in no orbital, as between the atoms.", "These states are calculated without spin–orbit coupling, which would split Br 4p.", "The remaining notes are on the crystal's structure and ground state.", "In a crystal of molecules, the gap in r²SCAN+rVV10 was typically 35 to 45% narrower than by G₀W₀ in our tests."], "structure": {"cell": {"a": 10.562, "b": 8.35, "c": 11.104, "beta": 100.86}, "sites": [["C", "4e", 0.181, 0.0238, 0.4449], ["C", "4e", 0.1848, 0.6436, 0.892], ["C", "4e", 0.2186, 0.6093, 0.7671], ["C", "4e", 0.302, 0.0439, 0.2836], ["C", "4e", 0.301, 0.1021, 0.4147], ["H", "4e", 0.0983, 0.7145, 0.8905], ["H", "4e", 0.0936, 0.0831, 0.3971], ["H", "4e", 0.2661, 0.1339, 0.2149], ["H", "4e", 0.2615, 0.7095, 0.7272], ["H", "4e", 0.3866, 0.0632, 0.4787], ["Br", "4e", 0.0555, 0.5699, 0.6493], ["Br", "4e", 0.1697, 0.0372, 0.6172], ["Br", "4e", 0.3008, 0.1662, 0.9318], ["Br", "4e", 0.3277, 0.7292, 0.4859], ["Br", "4e", 0.4776, 0.0001, 0.2591]], "relaxed_in": "r²SCAN+rVV10", "starting_structure": "a measured one from the Crystallography Open Database"}, "values": {"filled_shells": {"C 2p": {"electrons_per_atom": 3.0, "centre_eV": null, "lower_mark_eV": null, "upper_mark_eV": -2.5}, "H 1s": {"electrons_per_atom": 0.7, "centre_eV": -5.85, "lower_mark_eV": -10.1, "upper_mark_eV": -2.0}, "Br 4p": {"electrons_per_atom": 5.1, "centre_eV": -1.53, "lower_mark_eV": -4.7, "upper_mark_eV": -0.3}}, "shares_within_0.3_eV_of_the_valence_band_top_percent": {"Br 4p": 92, "C 2p": 6, "H 1s": 1, "the rest": 1}, "shares_within_0.3_eV_of_the_conduction_band_bottom_percent": {"Br 4p": 49, "C 2p": 30, "H 1s": 5, "the rest": 16}, "shares_of_the_highest_filled_state_percent": {"Br 4p": 91, "C 2p": 6, "H 1s": 2, "the rest": 1}, "shares_of_the_lowest_empty_state_percent": {"Br 4p": 47, "C 2p": 31, "H 1s": 5, "the rest": 17}}, "ground_state": {"method": "r²SCAN+rVV10", "program": "our DFT code", "energy_above_hull_meV_per_atom": 127, "magnetic_order": "none"}, "notes_on_the_results": {"notes": ["Part of C 2p lies far down, among the s bands, which pull its lower mark down to −12.5 eV, and can pull its centre too, which comes out at −5.78 eV, so neither is given as a value."]}, "run_times": {"this_property": ["Our DFT code, r²SCAN+rVV10 single point with density of states (60 atoms, 3×3×3 k-mesh, 210-point k-mesh for the density of states): 98 s on 16 vCPUs (AMD EPYC)."]}}